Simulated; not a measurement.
{"formula": "C6H7BrClN", "space_group": "Pca2_1", "property": "orbital make-up of the electronic states", "method": {"name": "r²SCAN+rVV10, with Löwdin's projections of the states", "program": "our DFT code", "known_error": "In our tests on 61 crystals, our DFT code and VASP agreed within 0.05 eV on a centre and 1 point on a share nine times in ten, but another choice of orbitals often changes a share by 10 to 60% of itself, and typically moves a centre by 0.1 eV, or by 0.3 for an early metal's d and 0.7 for a metal's p."}, "notes": ["Our DFT code projects the states on free atoms' orbitals, made orthogonal by Löwdin's method, and our own script averages over energy, so counts and shares are approximate.", "A shell's centre is the mean energy of the middle 80% of its filled states, over all its element's atoms, and its marks are the means around their 10% and 90% points. Its count includes its share of the bonds, so a formally empty shell has one too.", "What a shell has below the lowest energy that is counted, as in the 2s bands of N, O and F, is left out, so its count can be short.", "Energies are from the valence-band top, and states are counted down to −12 eV. A shell may have gaps between its marks, so its centre is a mean and needn't be a level. Weight in a distant band can pull a mark far out, and the centre too.", "The shares of the highest filled and the lowest empty state are means over any states that are degenerate with them. Those within 0.3 eV can differ, since a flatter band nearby can outweigh that state.", "The rest of the states lies in shells that aren't named, such as most elements' outer s, or in no orbital, as between the atoms.", "These states are calculated without spin–orbit coupling, which would split Br 4p.", "The remaining notes are on the crystal's structure and ground state.", "In a crystal of molecules, the gap in r²SCAN+rVV10 was typically 35 to 45% narrower than by G₀W₀ in our tests."], "structure": {"cell": {"a": 16.077, "b": 5.64, "c": 8.061}, "sites": [["C", "4a", 0.1659, 0.1704, 0], ["C", "4a", 0.1648, 0.2365, 0.4643], ["C", "4a", 0.1944, 0.369, 0.9164], ["C", "4a", 0.1958, 0.0401, 0.5475], ["C", "4a", 0.2192, 0.0021, 0.066], ["C", "4a", 0.2205, 0.3999, 0.3986], ["H", "4a", 0.0443, 0.1735, 0.9127], ["H", "4a", 0.0552, 0.2806, 0.1013], ["H", "4a", 0.0601, -0.0181, 0.0737], ["H", "4a", 0.0984, 0.2656, 0.4546], ["H", "4a", 0.1506, 0.4957, 0.8661], ["H", "4a", 0.1953, 0.8488, 0.1313], ["H", "4a", 0.196, 0.553, 0.3338], ["N", "4a", 0.0765, 0.1455, 0.0233], ["Br", "4a", 0.0285, 0.6428, 0.2067], ["Cl", "4a", 0.1271, 0.8367, 0.6338]], "relaxed_in": "r²SCAN+rVV10", "starting_structure": "a measured one from the Crystallography Open Database"}, "values": {"filled_shells": {"C 2p": {"electrons_per_atom": 2.8, "centre_eV": -4.45, "lower_mark_eV": -9.1, "upper_mark_eV": -0.6}, "H 1s": {"electrons_per_atom": 0.6, "centre_eV": -6.1, "lower_mark_eV": -9.2, "upper_mark_eV": -3.1}, "N 2p": {"electrons_per_atom": 3.9, "centre_eV": -7.79, "lower_mark_eV": -9.6, "upper_mark_eV": -4.5}, "Br 4p": {"electrons_per_atom": 5.7, "centre_eV": -0.46, "lower_mark_eV": -1.0, "upper_mark_eV": -0.1}, "Cl 3p": {"electrons_per_atom": 5.1, "centre_eV": -2.85, "lower_mark_eV": -6.0, "upper_mark_eV": -0.9}}, "shares_within_0.3_eV_of_the_valence_band_top_percent": {"Br 4p": 60, "C 2p": 29, "Cl 3p": 9, "N 2p": 1, "the rest": 1}, "shares_within_0.3_eV_of_the_conduction_band_bottom_percent": {"C 2p": 88, "H 1s": 2, "Cl 3p": 2, "the rest": 8}, "shares_of_the_highest_filled_state_percent": {"Br 4p": 78, "C 2p": 14, "Cl 3p": 7, "N 2p": 1, "the rest": 1}, "shares_of_the_lowest_empty_state_percent": {"C 2p": 86, "Cl 3p": 4, "H 1s": 1, "the rest": 9}}, "ground_state": {"method": "r²SCAN+rVV10", "program": "our DFT code", "energy_above_hull_meV_per_atom": 165, "magnetic_order": "none"}, "run_times": {"this_property": ["Our DFT code, r²SCAN+rVV10 single point with density of states (64 atoms, 45 k-points, 280-point k-mesh for the density of states): 4.6 min on 16 vCPUs (Intel Xeon)."]}}